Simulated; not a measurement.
{"formula": "FeSbSe", "space_group": "P2_1/c", "property": "Seebeck coefficient against doping and temperature", "of": {"carriers": "electrons"}, "method": {"name": "Boltzmann equation at a constant relaxation time, on r²SCAN's bands with spin–orbit coupling", "program": "The DFT code and BoltzTraP2 26.3.1", "known_error": "In our tests on 18 doped crystals with gaps under 1 eV in r²SCAN, it missed 76 measured coefficients by 24 μV/K in the median, and nine in ten by under 100."}, "notes": ["BoltzTraP2 interpolated the bands from 344 k-points that symmetry leaves distinct, and misses further points near the edges by about 1 meV.", "Each mass is that of one parabolic band with as many electrons and the same conductivity or Seebeck coefficient. Those are of the electrons alone, and count the undoped crystal's own among them.", "The values without an axis are for grains of all orientations side by side. In so low a symmetry the axes are the conductivity's principal ones, which are found anew at each doping and temperature.", "While one sign of carrier conducts, the coefficient depends on how the relaxation time changes with energy, and not on its length. The second set of values has scattering in proportion to the density of states, which in doped crystals missed measurements by more, nearly always falling short, and sometimes had the wrong sign.", "Doping only moves the Fermi level in the static crystal's bands, which is crude at 10²¹ per cm³. Phonon drag and polarons are left out, and whether the crystal can be so doped or so heated isn't calculated."], "caution": "Some of these results are doubtful; see the notes after them.", "structure": {"cell": {"a": 6.205, "b": 6.099, "c": 6.211, "beta": 113.35}, "sites": [["Fe", "4e", 0.2096, 0.0089, 0.202], ["Sb", "4e", 0.3569, 0.638, 0.1248], ["Se", "4e", 0.1461, 0.1376, 0.8278]], "relaxed_in": "r²SCAN", "starting_structure": "a calculated one from the Materials Project"}, "values": {"net_doping_per_cm3": [1e+18, 1e+19, 1e+20, 1e+21], "seebeck_coefficient_microvolt_per_K": {"300 K": [-734, -535, -338, -149], "600 K": [-332, -593, -413, -219], "900 K": [-169, -247, -417, -254]}, "seebeck_coefficient_with_scattering_by_density_of_states_microvolt_per_K": {"300 K": [-702, -504, -307, -123], "600 K": [-127, -556, -391, -202], "900 K": [-118, -197, -400, -247]}, "seebeck_coefficient_by_axis_microvolt_per_K": {"best conducting": {"300 K": [-721, -522, -324, -134], "600 K": [-474, -579, -391, -196], "900 K": [-277, -333, -406, -230]}, "second": {"300 K": [-739, -541, -343, -154], "600 K": [-157, -586, -418, -255], "900 K": [-31, -123, -448, -284]}, "third": {"300 K": [-767, -569, -371, -183], "600 K": [-291, -628, -453, -223], "900 K": [-179, -261, -401, -257]}}, "conductivity_over_relaxation_time_1e18_per_ohm_m_s": {"300 K": [0.0088, 0.088, 0.88, 8.6], "600 K": [0.02, 0.086, 0.84, 8.3], "900 K": [0.29, 0.32, 0.87, 8.0]}, "conductivity_over_relaxation_time_by_axis_1e18_per_ohm_m_s": {"best conducting": {"300 K": [0.015, 0.15, 1.5, 14], "600 K": [0.027, 0.13, 1.3, 12], "900 K": [0.34, 0.38, 1.2, 10]}, "second": {"300 K": [0.0064, 0.064, 0.64, 6.4], "600 K": [0.018, 0.066, 0.64, 6.7], "900 K": [0.28, 0.29, 0.77, 7.4]}, "third": {"300 K": [0.0048, 0.048, 0.48, 5.4], "600 K": [0.016, 0.064, 0.63, 6.4], "900 K": [0.26, 0.28, 0.69, 6.3]}}, "undoped_seebeck_coefficient_microvolt_per_K": {"600 K": -69, "900 K": -160}, "undoped_seebeck_coefficient_with_scattering_by_density_of_states_microvolt_per_K": {"600 K": 131, "900 K": -109}, "undoped_seebeck_coefficient_by_axis_microvolt_per_K": {"best conducting": {"600 K": -279, "900 K": -270}, "second": {"600 K": 131, "900 K": -20}, "third": {"600 K": -6, "900 K": -169}}, "undoped_conductivity_over_relaxation_time_1e18_per_ohm_m_s": {"600 K": 0.018, "900 K": 0.29}, "undoped_conductivity_over_relaxation_time_by_axis_1e18_per_ohm_m_s": {"best conducting": {"600 K": 0.022, "900 K": 0.33}, "second": {"600 K": 0.018, "900 K": 0.28}, "third": {"600 K": 0.015, "900 K": 0.26}}, "undoped_carriers_of_each_sign_per_cm3": {"600 K": 1.2e+18, "900 K": 2.3e+19}, "fermi_level_above_the_conduction_band_bottom_eV": {"300 K": [-0.16, -0.1, -0.04, 0.04], "600 K": [-0.34, -0.25, -0.13, 0.0], "900 K": [-0.35, -0.34, -0.23, -0.05]}, "conductivity_mass_in_electron_masses": {"300 K": [3.2, 3.2, 3.2, 3.3], "600 K": [3.4, 3.4, 3.4, 3.4], "900 K": [3.5, 3.5, 3.5, 3.5]}, "seebeck_mass_in_electron_masses": {"300 K": [6.4, 6.4, 6.4, 6.1], "600 K": [5.8, 5.8, 5.8, 5.6], "900 K": [5.2, 5.2, 5.2, 5.0]}, "highest_power_factor_over_relaxation_time_1e10_W_per_m_K2_s": {"300 K": 19, "600 K": 40, "900 K": 52}, "doping_at_that_power_factor_per_cm3": {"300 K": 1e+21, "600 K": 1e+21, "900 K": 1e+21}, "seebeck_coefficient_at_that_power_factor_microvolt_per_K": {"300 K": -149, "600 K": -219, "900 K": -254}, "gap_of_these_bands_eV": 0.7}, "ground_state": {"method": "r²SCAN", "program": "dft", "energy_above_hull_meV_per_atom": 137, "magnetic_order": "none"}, "notes_on_the_results": {"notes": ["The undoped crystal's own electrons and holes change the coefficient by 10 μV/K or more up to 10¹⁹ per cm³ at 600 K and up to 10²⁰ at 900 K, and the second set's often at heavier doping and lower temperature too. Those values hang on the gap, and on giving electrons and holes the same relaxation time. r²SCAN usually makes a gap too narrow.", "The bands have a gap of 0.70 eV, against a gap of 0.71 eV without spin–orbit coupling.", "Within 0.3 eV of their bottom, the conduction bands have minima at Γ (one valley), at the zone-boundary point k = (0.5, 0.5, −0.5) (one valley, 0.11 eV higher), at a point near k = (0.25, 0.5, 0.24) (2 valleys, 0.13 eV higher), at the zone-boundary point k = (0.5, 0.5, −0.5) (one valley, 0.15 eV higher) and further off at other points. Here k is in the reciprocal axes of the conventional cell. Valleys with a barrier of under 15 meV between them count as one.", "The undoped values hang on the gap, and the coefficient above all on the assumption that electrons and holes have the same relaxation time. At 600 K the two sets disagree even in its sign, so the bands alone don't settle it. At 300 K the gap is too wide for the sums to give them.", "The highest power factor is sought among the dopings of 10¹⁷ to 10²¹ per cm³ that give the coefficient the carriers' own sign, and leave the Fermi level within 0.5 eV of the gap. At 300, 600 and 900 K it is still rising at one of those limits.", "The remaining notes are on the crystal's structure and ground state.", "Without spin–orbit coupling, a narrow gap in r²SCAN of a compound of Sb, Te, Hg or Tl can be too wide as well as too narrow."]}, "run_times": {"this_property": ["r²SCAN+SOC single point with band energies, 4 runs (12 atoms, 96 k-points): from 23 s (bands at 28 k-points) to 54 s (bands at 148 k-points) on 16 vCPUs (AMD EPYC), summing to 2.7 min.", "BoltzTraP2, band interpolation and Boltzmann transport (12 atoms, 18 bands, 344 irreducible k-points): 7 s on 4 vCPUs (AMD EPYC).", "BoltzTraP2, band interpolation and search for valleys (12 atoms, 18 bands, 344 irreducible k-points): 4 s on 4 vCPUs (AMD EPYC).", "Together these used 44 vCPU-minutes."]}}